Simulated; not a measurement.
{"material": "amorphous Ti₈₅Ba₁₀Zr₅ oxide", "nominal_atomic_percent": {"Ba": 3.45, "O": 65.52, "Ti": 29.31, "Zr": 1.72}, "how_its_cells_were_made": "The learned potential PET-MAD-S 1.6 cooled 6 melts of about 100 atoms (starting temperature 2900 to 3300 K) at 63 to 72 K/ps, with its pressure corrected to DFT's, to 45% of their starting temperature, and then to 300 K in a few ps. VASP, in r²SCAN+rVV10 without spin, then relaxed each glass's atoms and volume at 0 K. Springs kept the hot anions from pairing. So fast a quench leaves more disorder than a real glass has, and the composition may really crystallise or unmix.", "cell": "Number 1 of 6. One cell's values scatter about the glass's.", "atoms_in_the_cell": {"Ba": 3, "O": 65, "Ti": 29, "Zr": 2}, "structure": {"method": "A learned potential's quench, last relaxed in r²SCAN+rVV10 by our DFT code.", "cubic_cell_side_angstrom": 10.602, "positions_angstrom": {"Ba": [[7.67, 7.41, 3.1], [5.92, 8.96, 10.26], [3.15, 7.12, 7.23]], "O": [[4.9, 1.36, 3.88], [7.72, 0.0, 1.5], [9.44, 3.98, 7.26], [2.06, 8.37, 10.48], [8.41, 7.59, 8.36], [7.0, 2.54, 2.26], [9.48, 1.89, 2.69], [1.97, 5.28, 9.27], [0.34, 5.52, 5.01], [1.82, 1.32, 7.0], [8.57, 6.28, 5.79], [8.33, 2.45, 9.55], [6.81, 0.44, 6.66], [9.31, 4.72, 3.16], [7.77, 4.48, 0.84], [0.07, 3.51, 0.97], [8.26, 10.3, 8.75], [10.15, 7.47, 3.83], [7.36, 3.24, 5.19], [1.43, 8.11, 5.48], [2.33, 1.89, 2.41], [7.63, 7.27, 0.49], [0.45, 6.45, 7.45], [1.81, 7.3, 2.59], [2.77, 3.03, 0.22], [10.14, 6.42, 1.28], [4.39, 3.96, 2.86], [4.29, 8.17, 1.59], [0.32, 9.54, 1.81], [10.31, 0.78, 0.34], [3.02, 5.37, 1.1], [9.63, 5.19, 9.45], [7.25, 0.76, 4.27], [0.04, 3.04, 5.03], [2.93, 9.81, 3.29], [4.91, 3.51, 5.75], [5.84, 5.95, 6.05], [4.24, 4.33, 8.09], [9.39, 9.93, 3.82], [5.81, 0.97, 9.38], [1.51, 4.51, 3.07], [3.69, 9.73, 8.04], [1.85, 4.04, 6.92], [3.49, 1.9, 8.65], [6.5, 5.1, 3.24], [3.19, 5.38, 5.02], [9.65, 8.87, 6.46], [4.52, 1.18, 6.43], [4.19, 6.62, 9.9], [6.8, 2.93, 7.64], [4.86, 6.98, 3.83], [5.16, 3.65, 0.08], [5.84, 8.31, 7.66], [2.16, 0.52, 10.31], [1.18, 0.39, 4.48], [4.9, 0.95, 1.2], [2.64, 2.55, 5.0], [9.46, 0.81, 6.29], [7.31, 8.63, 5.57], [4.44, 9.16, 5.39], [0.71, 9.95, 8.56], [7.05, 5.42, 8.23], [9.98, 8.51, 10.08], [5.96, 9.51, 2.99], [0.61, 2.85, 9.0]], "Ti": [[6.28, 0.74, 2.53], [2.97, 1.09, 3.8], [2.8, 3.74, 2.04], [7.33, 1.3, 8.53], [5.17, 9.88, 6.8], [0.34, 6.09, 2.86], [10.47, 7.2, 5.92], [8.34, 10.19, 5.35], [1.74, 4.3, 5.02], [2.93, 7.26, 1.0], [3.66, 4.94, 9.92], [2.36, 0.29, 8.44], [6.23, 4.04, 1.75], [9.43, 0.26, 2.02], [0.81, 9.7, 0.01], [4.45, 8.72, 3.48], [0.6, 4.68, 8.28], [9.12, 6.85, 10.36], [4.45, 1.95, 10.37], [0.93, 2.22, 10.59], [4.97, 5.27, 4.39], [8.33, 4.08, 8.7], [0.43, 1.46, 5.76], [9.08, 3.5, 1.83], [9.54, 9.17, 8.3], [7.24, 7.25, 6.92], [5.82, 4.43, 7.21], [6.1, 1.85, 5.39], [3.41, 2.66, 6.9]], "Zr": [[9.0, 4.32, 5.22], [0.96, 9.05, 3.72]]}}, "density": {"method": "The volume that VASP's r²SCAN+rVV10 gave after the learned potential's quench.", "known_error": "It was 4% from the measured density (root mean square) in 45 oxide glasses and dense films.", "g_per_cm3": 4.21}, "thermal_conductivity": {"method": "Calculated by the harmonic theory of Allen and Feldman, in r²SCAN+rVV10 without spin, by our plane-wave PAW DFT code. That relaxed the cell's atoms again at its volume, to 0.003 eV/Å, and found its force constants by perturbation theory, at 500 eV and Γ. They were interpolated to 4×4×4 wavevectors, with the long-ranged forces of the Born charges. A mode's diffusivity sums its couplings to the others by the heat flux, and we gave that sum's delta function a Gaussian's standard deviation of 1.2 meV, which is four spacings of the lower half of the modes. The modes have Bose–Einstein statistics, and the structure is frozen at every temperature. Anharmonicity, the long free paths of sound waves, any electrons' heat and a film's interfaces are left out.", "known_error": "It usually reads low, and it failed its check on films. For about 55 bulk oxide glasses at room temperature, it gave a median 0.8 of the measured value, and 0.65 to 1.1 for eight in ten. About a quarter of those were measured as diffusivities, which we multiplied by our own heat capacities. For 19 oxide and nitride films the median was 0.8 too, but that range was 0.5 to 1.6, and it predicted the changes between one laboratory's films no better than assuming none. In–Zn and In–Ga–Zn oxides read 0.45 to 0.75, and no oxide of Hf or Zr could be checked. Other temperatures are nearly unchecked, and the cold values can be much lower still, as Si₃N₄'s was at 100 K.", "at_300_k_w_per_m_k": 1.08, "along_x_y_and_z_at_300_k_w_per_m_k": [1.03, 1.15, 1.06], "by_temperature_w_per_m_k": {"100 K": 0.49, "150 K": 0.715, "200 K": 0.879, "250 K": 0.996, "300 K": 1.08, "400 K": 1.19, "500 K": 1.25, "600 K": 1.29}}, "dielectric_response": {"method": "Perturbation theory in r²SCAN+rVV10 by our DFT code, on a shifted 2×2×2 mesh, with the ions' part from the harmonic modes at Γ. One soft mode can dominate that part in a cell.", "known_error": "These weren't themselves checked against measurements. In 356 oxide cells both constants were a median 2% above those of a method in VASP, whose static constant erred by about 25% against measured oxides. That one was 1.6 to 1.8 times too high for five of nine films with much La or Zr, and only 0.4 to 0.6 of the four highest measured constants, those of Nb₂O₅, SrTa₂O₆, LaLuO₃ and a bismuth borate.", "electronic_dielectric_constant": 5.2, "static_dielectric_constant": 27.8, "mean_born_charges_e": {"Ba": 2.95, "O": -2.64, "Ti": 5.21, "Zr": 5.73}}, "run_times": ["r²SCAN+rVV10 relaxation, perturbation theory with a field and Allen–Feldman sums in our DFT code (99 atoms): 510 s on 16 vCPUs (AMD EPYC)."]}